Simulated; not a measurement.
{"material": "GaN with Zn on 8.33% of the cation sites and Hf on 8.33% of the cation sites, as a (0001) film at 0% biaxial strain", "series": ["GaN with 4 X on cation sites and 4 Hf on cation sites, in a cell of 48 formula units, as a film at 0% strain: the element X changes", "GaN with 4 Zn on cation sites and 4 X on cation sites, in a cell of 48 formula units, as a film at 0% strain: the element X changes", "GaN with n Zn on cation sites and n Hf on cation sites, in a cell of 48 formula units, as a film at 0% strain: the number n changes", "GaN with 4 Zn on cation sites and 4 Hf on cation sites, in a cell of 48 formula units, as a film: the strain changes"], "method": "Plane-wave PAW DFT in our DFT code, with static nuclei, in a neutral periodic cell of 48 formula units, Ga40Zn4Hf4N48. Structures were searched with the learned potential PET-MAD, which also proposed the steps, and relaxed on r²SCAN+rVV10's forces at the k-point (¼, ¼, ¼). Values in r²SCAN, PBEsol and LDA are each relaxed again in that functional, on its own lattice, and HSE06's are single points on the r²SCAN+rVV10 structures. Energies, gaps and charges are taken on four k-points that include Γ, after a search for lower electronic states, which also tries spin in the main method, and in the others if the gap is narrow. A gap is between the last filled and the first empty level there, a defect's included. The smooth cutoff is centred at 570 eV, or 510 eV in HSE06. The film is a bulk cell with no surfaces, whose plane is held at this strain from the same composition's stress-free wurtzite phase (positive is tensile). Its height is free. The cations are in one fixed quasi-random arrangement. Coordinations are Hoppe's effective ones, with their weighted bond lengths. The dopants' and vacancies' sites aren't searched again in the reversed state, so it can differ in energy. Uniform reversal is a climbing elastic band on which the columns of atoms along c are held in step. The atoms are otherwise free. A barrier is its top over the starting state. That top wasn't tested for a second unstable direction, so a lower way may lie beside it. The polarisation is half the charge that a reversal moves along c, by Berry phases. Those phases, and the images' and the reversed state's energies, are at (¼, ¼, ¼). The steepest slope is the field along c at which the band's own path would run downhill throughout. Nothing is relaxed in a field, so it only estimates the intrinsic coercive field. Real films switch by nuclei and moving walls, at lower fields. The free path holds no atoms, and its barrier depends on the cell's size. It was searched with PET-MAD, on which its way between the saddles rests. The other methods have only the saddle that is highest in the main one.", "known_errors": ["The checks against measurements give mean differences, for r²SCAN+rVV10 unless another method is named. Our marks were set beforehand. A value's is in brackets, and changes between compositions or stresses have to be within 50% of their size, with 80% going the right way.", "The polarisation, against the remanent one of AlScN, AlBN, AlYN, AlGdN, GaScN and ZnMgO films: 7% off on 15 values (mark 10%); the changes are 37% off; 6 of 6 go the right way. This met our marks.", "The steepest slope of a uniform reversal's energy against its polarisation, in stress-free cells, against alloy films' coercive fields: 4.0 times as large on 9 values (mark 50%). This missed our marks. In clamped AlScN it's 6 times. Films switch by nuclei and moving walls.", "That slope's relative changes, against those of coercive fields: the changes are 39% off; 12 of 14 go the right way. This met our marks.", "Barriers have no measured values. Other dopants weren't checked, nor the effects of vacancies.", "VASP's r²SCAN+rVV10 differs by 1% on 6 barriers (of 228 meV per formula unit on average).", "In undoped crystals, on 24 barriers (of 409 meV per formula unit on average), the differences from the RPA are 3% for r²SCAN+rVV10, 4% for r²SCAN, 8% for PBEsol, 4% for LDA and 2% for HSE06.", "The free path is searched twice, the second time harder, and the lower sound one is kept. ", "Our DFT code warns that the Berry phases' mesh is coarse, but 2×2×4 k-points changed 7 polarisations by 0.2% at most.", "Another quasi-random arrangement of the dopants changed 12 uniform barriers by 4% on average, and 19 meV per formula unit at most."], "starting_state": {"r²SCAN+rVV10": {"a_A": 3.22, "c_A": 5.191, "c_over_a": 1.612, "mean_u": 0.3798, "least_and_most_buckling_of_a_column_A": [0.48, 0.67], "volume_per_cation_site_A3": 23.3, "by_element": {"Ga": {"coordination": 4.0, "bond_A": 1.948, "bader_charge_e": 1.66}, "Zn": {"coordination": 4.0, "bond_A": 2.033, "bader_charge_e": 1.12}, "Hf": {"coordination": 4.0, "bond_A": 2.039, "bader_charge_e": 2.33}, "N": {"coordination": 4.0, "bond_A": 1.961, "bader_charge_e": -1.67}}, "mean_stress_in_the_plane_GPa": 0.0}, "gap_eV": {"r²SCAN+rVV10": 2.03, "HSE06": 2.91}}, "uniform_reversal": {"by the layered hexagonal structure": {"motion": "Each buckled layer flattens, and buckles the other way.", "barrier_meV_per_formula_unit": {"r²SCAN+rVV10": 451.3, "r²SCAN": 446.8, "PBEsol": 428.4, "LDA": 450.5, "HSE06": 455.1}, "polarisation_uC_per_cm2": {"r²SCAN+rVV10": 127.6, "r²SCAN": 127.1, "PBEsol": 127.4, "LDA": 130.0}, "steepest_slope_as_a_field_there_and_back_MV_per_cm": {"r²SCAN+rVV10": [37.0, 36.7], "r²SCAN": [36.8, 36.4], "PBEsol": [35.2, 34.8], "LDA": [37.3, 36.9]}, "reversed_state's_energy_meV_per_formula_unit": {"r²SCAN+rVV10": 1.1, "r²SCAN": 1.1, "PBEsol": 0.7, "LDA": 0.5}, "r²SCAN+rVV10": {"anions'_mean_travel_against_the_cations_A": 1.245, "effective_charge_of_an_anion_over_that_travel_e": -2.98, "images": {"charge_switched_uC_per_cm2": [0.0, 2.6, 10.3, 25.6, 50.8, 85.2, 127.0, 168.4, 202.2, 227.7, 243.4, 251.8, 255.1], "energy_meV_per_formula_unit": [0.0, 3.6, 23.3, 83.3, 215.3, 375.0, 451.5, 377.4, 223.4, 90.3, 27.7, 5.8, 1.1], "largest_force_left_eV_per_A": 0.03}}, "top": {"r²SCAN+rVV10": {"a_A": 3.22, "c_A": 5.006, "c_over_a": 1.555, "mean_u": 0.4994, "least_and_most_buckling_of_a_column_A": [0.0, 0.01], "volume_per_cation_site_A3": 22.47, "by_element": {"Ga": {"coordination": 3.1, "bond_A": 1.858, "bader_charge_e": 1.69}, "Zn": {"coordination": 3.0, "bond_A": 1.912, "bader_charge_e": 1.11}, "Hf": {"coordination": 4.0, "bond_A": 2.023, "bader_charge_e": 2.36}, "N": {"coordination": 3.1, "bond_A": 1.873, "bader_charge_e": -1.7}}, "mean_stress_in_the_plane_GPa": -17.7}, "gap_eV": {"r²SCAN+rVV10": 1.93, "HSE06": 2.74}}}}, "lowest_free_path_found": {"search": "PET-MAD relaxed 10 paths, towards 1 reversed state. The one that was kept, by its r²SCAN+rVV10 top, began as the route by the layered hexagonal structure, taken by single columns. It has 16 high summits in PET-MAD, of which r²SCAN+rVV10 refined 1.", "barrier_meV_per_formula_unit": {"r²SCAN+rVV10": 103.8, "r²SCAN": 97.9, "PBEsol": 97.1, "LDA": 104.1, "HSE06": 95.6}, "r²SCAN+rVV10": {"barrier_eV_per_cell": 4.98, "barrier_over_the_lowest_uniform_one": 0.23, "columns_at_the_top": {"under a fifth of the way": 16, "on their way": 2, "over four fifths of the way": 6}}, "top": {"r²SCAN+rVV10": {"a_A": 3.22, "c_A": 5.277, "c_over_a": 1.639, "mean_u": 0.4522, "least_and_most_buckling_of_a_column_A": [-0.71, 0.7], "volume_per_cation_site_A3": 23.69, "by_element": {"Ga": {"coordination": 3.9, "bond_A": 1.939, "bader_charge_e": 1.67}, "Zn": {"coordination": 3.6, "bond_A": 2.005, "bader_charge_e": 1.11}, "Hf": {"coordination": 4.0, "bond_A": 2.04, "bader_charge_e": 2.34}, "N": {"coordination": 3.9, "bond_A": 1.952, "bader_charge_e": -1.68}}, "mean_stress_in_the_plane_GPa": -1.9}, "gap_eV": {"r²SCAN+rVV10": 1.91, "HSE06": 2.77}}}, "changes": {"from": "GaN with Zn on 8.33% of the cation sites and Hf on 8.33% of the cation sites, stress-free", "the barrier to uniform reversal by the layered hexagonal structure, in meV per formula unit": {"r²SCAN+rVV10": 87.8, "r²SCAN": 76.8, "PBEsol": 83.7, "LDA": 92.2, "HSE06": 91.2, "methods_agree_on_the_sign": "yes"}, "the barrier on the lowest free path found, in meV per formula unit": {"r²SCAN+rVV10": 1.3, "r²SCAN": 1.1, "PBEsol": 1.1, "LDA": 1.4, "HSE06": 2.6, "methods_agree_on_the_sign": "too close to tell"}, "the polarisation that reverses by the layered hexagonal structure, in μC/cm²": {"r²SCAN+rVV10": 0.1, "r²SCAN": 0.1, "PBEsol": 0.1, "LDA": 0.1, "methods_agree_on_the_sign": "too close to tell"}}, "r²SCAN+rVV10_structure_at_the_top_by_the_layered_hexagonal_structure": {"cell_A": [[9.66, 0.0, 0.0], [0.0, 11.154, 0.0], [0.0, 0.0, 10.012]], "fractional_positions": {"Ga": "0.0056 0.9988 0.9685; 0.1697 0.2465 0.9656; 0.0016 0.1631 0.2156; 0.1677 0.4116 0.2147; 0.9933 0.9981 0.4725; 0.1610 0.2452 0.4743; 0.9992 0.1656 0.7241; 0.1654 0.4127 0.7241; 0.0024 0.5006 0.9619; 0.1692 0.7542 0.9477; 0.0051 0.6726 0.2139; 0.1670 0.9239 0.2396; 0.9964 0.5008 0.4779; 0.1649 0.7525 0.4915; 0.9997 0.6670 0.7252; 0.1664 0.9221 0.7034; 0.3319 0.0007 0.9668; 0.4955 0.2496 0.9521; 0.3327 0.1675 0.2363; 0.4957 0.4043 0.2151; 0.5068 0.2454 0.4873; 0.3326 0.1635 0.7048; 0.3341 0.4992 0.9581; 0.4980 0.7514 0.9493; 0.4976 0.9304 0.2217; 0.5019 0.7547 0.4908; 0.5008 0.9216 0.7199; 0.8344 0.2500 0.9633; 0.6628 0.1606 0.1995; 0.6700 0.9991 0.4749; 0.8308 0.2462 0.4755; 0.6670 0.1628 0.7382; 0.8347 0.4155 0.7213; 0.6648 0.4997 0.9544; 0.8355 0.7499 0.9638; 0.8346 0.9226 0.2002; 0.6696 0.4989 0.4860; 0.8353 0.7520 0.4772; 0.6701 0.6689 0.7212; 0.8326 0.9193 0.7399", "Zn": "0.3355 0.0008 0.4726; 0.5001 0.4143 0.7257; 0.3330 0.6674 0.7217; 0.6633 0.9986 0.9673", "Hf": "0.3291 0.6687 0.2174; 0.3342 0.4965 0.4837; 0.8353 0.4138 0.2185; 0.6663 0.6719 0.2200", "N": "0.0008 0.0010 0.2181; 0.1638 0.2484 0.2220; 0.9956 0.1640 0.4741; 0.1537 0.4109 0.4719; 0.9983 0.0005 0.7225; 0.1657 0.2479 0.7174; 0.0008 0.1671 0.9652; 0.1686 0.4155 0.9659; 0.0124 0.5079 0.2144; 0.1599 0.7609 0.2234; 0.9991 0.6652 0.4783; 0.1611 0.9176 0.4729; 0.9990 0.4986 0.7249; 0.1637 0.7537 0.7156; 0.0037 0.6665 0.9602; 0.1678 0.9156 0.9699; 0.3298 0.0045 0.2076; 0.5002 0.2424 0.2179; 0.3333 0.1736 0.4711; 0.5126 0.4106 0.4622; 0.3314 0.0000 0.7316; 0.5003 0.2442 0.7212; 0.3331 0.1672 0.9697; 0.4984 0.4177 0.9768; 0.3328 0.4883 0.2407; 0.4974 0.7669 0.2194; 0.3343 0.6755 0.4480; 0.5043 0.9169 0.4821; 0.3282 0.4982 0.6990; 0.5053 0.7501 0.7204; 0.3322 0.6641 0.9896; 0.4952 0.9140 0.9589; 0.6687 0.9991 0.2332; 0.8324 0.2383 0.2119; 0.6695 0.1648 0.4721; 0.8335 0.4150 0.4511; 0.6706 0.9999 0.7084; 0.8329 0.2521 0.7267; 0.6660 0.1717 0.9650; 0.8338 0.4192 0.9884; 0.6545 0.4946 0.2174; 0.8441 0.7564 0.2129; 0.6675 0.6653 0.4536; 0.8330 0.9132 0.4681; 0.6730 0.5033 0.7227; 0.8334 0.7512 0.7277; 0.6652 0.6664 0.9869; 0.8380 0.9158 0.9713"}}, "run_times": ["one route's r²SCAN+rVV10 relaxations and elastic bands in our DFT code, with starts and steps from PET-MAD (96 atoms): 989 s on 8 vCPUs (AMD EPYC 9755).", "a search for paths with PET-MAD, and its r²SCAN+rVV10 saddles in our DFT code, 2 runs (96 atoms): 3,053 to 4,539 s each on 16 vCPUs (Intel Xeon 6975P-C).", "r²SCAN+rVV10 single points in our DFT code, with a search for lower electronic states and Bader charges (96 atoms): 692 s on 8 vCPUs (AMD EPYC 9755).", "the phases, bands and saddle relaxed again in r²SCAN, in our DFT code, with steps from PET-MAD (96 atoms): 706 s on 8 vCPUs (AMD EPYC 9755).", "r²SCAN single points in our DFT code, with a search for lower electronic states (96 atoms): 277 s on 8 vCPUs (AMD EPYC 9755).", "the phases, bands and saddle relaxed again in PBEsol, in our DFT code, with steps from PET-MAD (96 atoms): 468 s on 8 vCPUs (AMD EPYC 9755).", "PBEsol single points in our DFT code, with a search for lower electronic states (96 atoms): 68 s on 8 vCPUs (AMD EPYC 9755).", "the phases, bands and saddle relaxed again in LDA, in our DFT code, with steps from PET-MAD (96 atoms): 585 s on 8 vCPUs (AMD EPYC 9755).", "LDA single points in our DFT code, with a search for lower electronic states (96 atoms): 80 s on 8 vCPUs (AMD EPYC 9755).", "HSE06 single points in our DFT code, with a search for lower electronic states (96 atoms): 34 s on one H100.", "r²SCAN+rVV10 single points in our DFT code, with a search for lower electronic states and Berry phases (96 atoms): 845 s on 8 vCPUs (AMD EPYC 9755).", "r²SCAN single points in our DFT code, with a search for lower electronic states and Berry phases (96 atoms): 659 s on 8 vCPUs (AMD EPYC 9755).", "PBEsol single points in our DFT code, with a search for lower electronic states and Berry phases (96 atoms): 214 s on 8 vCPUs (AMD EPYC 9755).", "LDA single points in our DFT code, with a search for lower electronic states and Berry phases (96 atoms): 150 s on 8 vCPUs (AMD EPYC 9755)."]}